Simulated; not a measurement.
{"formula": "NaGdMgWO6", "space_group": "P2_1", "property": "magnetic ground state among collinear orders", "method": {"name": "r²SCAN", "program": "dft", "known_error": "On compounds whose moments are Gd's in our tests, it told rightly whether a magnet has a net moment or is an antiferromagnet in 74 of 88, and gave a net moment to 14 of the 68 antiferromagnets. Its competing phases and elements may have used one too. Put on one zero, their energies agreed within 0.13 meV per atom in nine of ten, but about one magnetic run in fifty ended in another state."}, "notes": ["The moments are spins alone, and a site's is that within a sphere whose radius is about 0.4 of its atom's shortest bond.", "The values with spin–orbit coupling rest on a further run, with no atom moved and the spins started along c. All the others leave it out.", "In a wide-gap oxide of Ti, V, Nb, Ta, Mo or W, the gap in r²SCAN is typically 0 to 15% below the measured edge of absorption, by our tests."], "caution": "Some of these results are doubtful; see the notes after them.", "structure": {"cell": {"a": 5.378, "b": 5.506, "c": 7.813, "beta": 90.31}, "sites": [["Na", "2a", 0.2467, 0, 0.001], ["Gd", "2a", 0.2618, 0.0876, 0.5005], ["Mg", "2a", 0.2504, 0.5377, 0.7537], ["W", "2a", 0.2409, 0.5318, 0.2348], ["O", "2a", 0.0465, 0.217, 0.7784], ["O", "2a", 0.0699, 0.2359, 0.2174], ["O", "2a", 0.1552, 0.5037, 0.4949], ["O", "2a", 0.3272, 0.5586, 0.011], ["O", "2a", 0.4466, 0.8073, 0.3087], ["O", "2a", 0.4699, 0.8311, 0.6914]], "relaxed_in": "r²SCAN", "starting_structure": "a calculated one from the Open Quantum Materials Database"}, "values": {"magnetic_order": "antiferromagnetic", "kind_of_order_is_decided_in_this_method": true, "net_moment_μB_per_formula_unit": 0.0, "site_moments_μB": {"Gd": [6.86, -6.86]}, "with_spin_orbit": {"sizes_of_spin_moments_μB": {"Gd": 6.83}}, "without_it_on_the_same_k_points": {"sizes_of_spin_moments_μB": {"Gd": 6.86}}, "list_of_orders": [{"order": "spins opposed in all of the Gd–Gd pairs at 3.76 Å, all at 3.94 Å and all at 7.81 Å", "energy_meV_per_magnetic_atom": -1.0}, {"order": "the ground state's order (spins opposed in all of the Gd–Gd pairs at 3.76 Å, all at 3.94 Å and none at 7.81 Å)", "energy_meV_per_magnetic_atom": -1.0}, {"order": "spins opposed in all of the Gd–Gd pairs at 3.76 Å, none at 3.94 Å and all at 7.81 Å", "energy_meV_per_magnetic_atom": -0.6}, {"order": "spins opposed in all of the Gd–Gd pairs at 3.76 Å, none at 3.94 Å and none at 7.81 Å", "energy_meV_per_magnetic_atom": -0.6}, {"order": "parallel spins", "energy_meV_per_magnetic_atom": 0}]}, "ground_state": {"method": "r²SCAN", "program": "dft", "energy_above_hull_meV_per_atom": 0}, "notes_on_the_results": {"notes": ["By their coarse meshes of k-points, the list's energies can be several meV off.", "Spins are opposed in all of the Gd–Gd pairs at 3.76 Å and in all at 3.94 Å. The spins form alternating (010) layers, 2.8 Å apart.", "This is the lowest state found from 12 collinear starts. The list's distances and energies, per Gd, are from rougher runs with fewer k-points, on the structure relaxed from parallel spins. With the full k-points, and relaxed only where that promised a gain, this state lies 1.0 meV per Gd below parallel spins. Relaxing this order promised next to no gain, so its structure is the one to which the parallel start relaxed. The list leaves out further states, from −0.5 up."]}}